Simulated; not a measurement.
{"formula": "MgSc2F8", "space_group": "C2/m", "property": "dielectric response", "method": {"name": "r²SCAN perturbation theory, at 0 K", "program": "dft", "known_error": "In our tests against measurements, in r²SCAN, electronic permittivities under 5, in transition metals' compounds, were typically 10% off (4 crystals), and static ones under 20 were 4% off (85, mostly measured at room temperature)."}, "notes": ["The indices and the reflectance, at normal incidence, hold well below the gap and above the vibrations, and the polarisability is by Clausius and Mossotti's relation. A single permittivity is a mean over directions, and the single index and the reflectance follow from the mean electronic permittivity. The principal indices are listed lowest first, and the birefringence is their spread.", "Tensors have x along a and y in the plane of a and b, and a Born tensor is that of the atom at its site's listed position, with a row for each direction of the field. An element's sites are numbered in the structure's order.", "The listed frequencies are harmonic, at Γ and transverse, with each degenerate set given once. Stability away from Γ wasn't calculated.", "The remaining notes are on the crystal's structure and ground state.", "The gap of a halide in r²SCAN is typically 25 to 35% too narrow, by our tests."], "structure": {"cell": {"a": 8.564, "b": 6.492, "c": 4.845, "beta": 105.91}, "sites": [["Mg", "2a", 0, 0, 0], ["Sc", "4i", 0.3207, 0, 0.5758], ["F", "4i", 0.1513, 0, 0.776], ["F", "4i", 0.4321, 0, 0.2431], ["F", "8j", 0.146, 0.1954, 0.2801]], "relaxed_in": "r²SCAN", "starting_structure": "a calculated one from the Alexandria database"}, "values": {"static_permittivity": 7.79, "electronic_permittivity": 2.35, "ionic_permittivity": 5.44, "refractive_index": 1.53, "principal_refractive_indices": [1.485, 1.536, 1.577], "birefringence": 0.092, "reflectance_below_the_gap": 0.044, "electronic_polarisability_Å3_per_formula_unit": 9.6, "static_permittivity_tensor": [[7.74, 0, 0.26], [0, 9.6, 0], [0.26, 0, 6.04]], "electronic_permittivity_tensor": [[2.48, 0, -0.05], [0, 2.36, 0], [-0.05, 0, 2.21]], "born_charges_e": [{"site": "Mg", "mean": 2.26, "tensor": [[2.38, 0, 0], [0, 2.01, 0], [0.05, 0, 2.39]]}, {"site": "Sc", "mean": 3.53, "tensor": [[3.97, 0, -0.22], [0, 3.68, 0], [-0.24, 0, 2.95]]}, {"site": "F1", "mean": -1.16, "tensor": [[-1.67, 0, 0.51], [0, -0.76, 0], [0.53, 0, -1.05]]}, {"site": "F2", "mean": -1.18, "tensor": [[-1.74, 0, 0.17], [0, -0.68, 0], [0.14, 0, -1.12]]}, {"site": "F3", "mean": -1.16, "tensor": [[-0.87, 0.14, -0.23], [0.11, -1.63, -0.09], [-0.22, -0.06, -0.99]]}], "infrared_active_frequencies_cm-1": [110, 196, 201, 257, 260, 276, 289, 323, 328, 376, 393, 405, 423, 497, 606], "permittivity_that_each_adds": [0.05, 0.56, 1.5, 0.01, 0.01, 1.01, 0.12, 0.04, 0.49, 0.37, 0.69, 0.04, 0.14, 0.19, 0.22], "other_optical_frequencies_cm-1": [101, 106, 153, 199, 247, 252, 301, 308, 333, 359, 387, 433, 449, 475, 606], "highest_polar_longitudinal_frequency_cm-1": 736}, "ground_state": {"method": "r²SCAN", "program": "dft", "energy_above_hull_meV_per_atom": 30, "magnetic_order": "none"}, "notes_on_the_results": {"notes": ["Of the 5.44 that the ions add to the mean permittivity, 1.50 comes from the vibration at 201 cm⁻¹ (kinetic energy 66% F, 19% Sc and 14% Mg), 1.01 from that at 276 cm⁻¹ (65% F and 25% Sc) and 0.69 from that at 393 cm⁻¹ (77% F and 14% Sc). The lowest vibration that adds 0.1 or more is at 196 cm⁻¹ (86% F and 11% Sc), and adds 0.56. The polar vibrations' mean frequency, weighted by what each adds and taken over inverse squares, is 258 cm⁻¹. That leaves out those under 196 cm⁻¹, which together add only 0.05.", "The lowest optical vibration's kinetic energy is 100% F, and the highest one's 85% F and 15% Sc.", "The structure's symmetry forbids piezoelectricity."]}, "run_times": {"this_property": ["r²SCAN DFPT Γ-point phonons, permittivity and Born charges with their ground state (11 atoms, 75 k-points, further k-points of its own for the field's response): 21 s on 16 vCPUs (Intel Xeon)."]}}